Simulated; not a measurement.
{"formula": "In2AsP", "space_group": "P-4m2", "property": "point defect", "of": {"defect": "As on P's site"}, "method": {"name": "HSE06 supercell at one k-point, with the atoms held where r²SCAN+rVV10 left them after a search in PBEsol, and corrected for its size", "program": "VASP 6.6.1, with our DFT code for the band gap and the permittivities, and pydefect 0.10.1 for the correction", "known_error": "This sort of defect wasn't checked systematically, but donors' levels deeper than 0.1 eV were 0.3 eV from measured ones on average, and anion vacancies' 0.5 eV."}, "notes": ["Charges from +2 to −2 were calculated, in a supercell of 48 atoms whose images lie 11.2 Å apart. There, at one mean-value k-point, away from Γ, VASP relaxed 14 defect structures with PBEsol, and then, with r²SCAN+rVV10, the best at each charge that the defect held. A relaxation stops, often at its first step in the second functional, once it is predicted to gain under 4 meV more in the first or 8 meV in the second, and that gain is counted. One that runs out of steps may have up to 50 meV left. The size correction (after Kumagai and Oba) uses a static permittivity of 13.9 to 14.0 by axis.", "VASP then ran HSE06 on one of the defect's structures and on the perfect cell, with the atoms held. Those are the states that were stable in r²SCAN or might become so, and the hybrid hasn't tested any other charge. The valence-band top is the perfect cell's highest level, moved by r²SCAN's step from its k-point to the true top, and the gap of 0.9 eV is HSE06's by our DFT code.", "An electron that might trap itself beside it wasn't sought. Only the nearest neighbours are listed, so longer bonds may be left out."], "caution": "Some of these results are doubtful; see the notes after them.", "structure": {"cell": {"a": 4.231, "c": 5.98}, "sites": [["In", "2g", 0, 0.5, 0.2578], ["As", "1a", 0, 0, 0], ["P", "1c", 0.5, 0.5, 0.5]], "relaxed_in": "r²SCAN+rVV10", "starting_structure": "a calculated one from the Materials Project"}, "values": {"host_band_gap_eV": 0.88, "stable_charges": [0], "transition_levels": []}, "ground_state": {"method": "r²SCAN+rVV10", "program": "our DFT code", "energy_above_hull_meV_per_atom": 5, "magnetic_order": "none"}, "notes_on_the_results": {"notes": ["The defect is neutral at every Fermi level, with no level found in the gap. No positive state was found to be stable in the gap. No negative state was found to be stable in the gap.", "Counting from the valence-band top, the study from r²SCAN+rVV10's energies, in the same gap, has no level in the gap.", "At a charge of 0, it has 4 In at 2.62 Å, where P had 4 In at 2.56 Å.", "Another form of this crystal is 3 meV per atom lower, so this one may be unstable to a distortion that this supercell can't hold.", "The remaining notes are on the crystal's structure and ground state.", "At its size, the gap in r²SCAN+rVV10 is typically 20 to 40% too narrow, by our tests, and can be under half the real one."]}, "run_times": {"this_property": ["Our DFT code, r²SCAN single point, 2 runs (4 atoms): 4 s (96 k-points) and 6 s (392 k-points) on 4 vCPUs (AMD EPYC).", "Our DFT code, r²SCAN single point with band energies, 3 runs (4 atoms): from 6 s (216 k-points, bands at 3 k-points) to 10 s (216 k-points, bands at 123 k-points) on 4 vCPUs (AMD EPYC), summing to 22 s.", "Our DFT code, HSE06 single point (4 atoms, 245 k-points): 21 s on 16 vCPUs (AMD EPYC).", "Our DFT code, r²SCAN DFPT Γ-point phonons, permittivity and Born charges with their ground state (4 atoms, 392 k-points, further k-points of its own for the field's response): 32 s on 16 vCPUs (AMD EPYC).", "pydefect, finite-size charge corrections, 14 runs: 2 to 3 s each on 4 vCPUs (AMD EPYC), summing to 29 s.", "Its runs, timed or not, include those on the perfect crystal, and the semilocal search for the defect's structures."]}}